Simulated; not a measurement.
{"formula": "Ca2MnHfO6", "space_group": "P2_1/c", "property": "surface energy and band edges", "of": {"face": "(0 1 0)", "termination": "O, with O at 0.10 Å and Ca at 0.96 Å beneath it as cut"}, "method": {"name": "r²SCAN+U (U = 1.7 eV on Mn) on a slab, with HSE06 for the band edges that are marked so", "program": "dft", "known_error": "Magnets with a gap are untested, and on ten faces of other crystals ionisation energies were on average 0.8 eV too low in r²SCAN and 0.4 eV off in HSE06, and up to 1.7 and 1.1 too low. No slab in those tests had a U."}, "notes": ["The slab was started in the crystal's magnetic order, and no other was tried at the face.", "The band edges are the crystal's own, and leave out the face's states in the gap.", "The moments are sizes, for each element's outermost atoms, however deep those lie. Each is within a sphere whose radius is about 0.4 of its atom's shortest bond, so a change in that bond at the face changes the value by that alone.", "The cut breaks 14.4 Ca–O (2.44 to 2.60 Å), 4.8 Hf–O (2.06 Å) and 4.8 Mn–O (1.91 Å) bonds per nm², for the two new faces together.", "With a U, the d or f electrons at a face may have several states, and no other was sought.", "The slab is bare and stoichiometric. A learned potential (PET-OMat) chose its cut and starting positions, from which r²SCAN+U relaxed it, with its middle held. A reconstruction may have been missed.", "The values leave out spin–orbit coupling.", "The remaining notes are on the crystal's structure and ground state.", "In our tests on oxides, the gap in r²SCAN with a U missed measured ones by 0.5 eV on average, and was about as often too wide as too narrow.", "r²SCAN+U can choose the wrong magnetic order, or give one to a crystal that really has none."], "caution": "The crystal's structure or ground state is in some doubt; see the notes after the results.", "values": {"surface_energy_J_per_m2": 1.5, "ionisation_energy_eV": 6.93, "electron_affinity_eV": 4.29, "ionisation_energy_hse06_eV": 7.6, "electron_affinity_hse06_eV": 3.89, "gap_at_face_eV": 1.66, "filled_surface_states_above_valence_top_eV": 0.72, "empty_surface_states_below_conduction_bottom_eV": 0.26, "tensile_surface_stress_averaged_over_directions_N_per_m": 0.6, "outer_atoms_move_out_from_slab_middle_A": {"O": -0.25}, "moment_within_spheres_of_topmost_atoms_μB": {"Mn": 2.41}, "their_moment_within_spheres_in_the_crystal_μB": {"Mn": 2.6}}, "structure": {"cell": {"a": 5.414, "b": 5.51, "c": 9.392, "beta": 124.86}, "sites": [["Ca", "4e", 0.2388, 0.0438, 0.7489], ["Mn", "2a", 0, 0, 0], ["Hf", "2d", 0.5, 0, 0.5], ["O", "4e", 0.1525, 0.2178, 0.4564], ["O", "4e", 0.2385, 0.6993, 0.4566], ["O", "4e", 0.3222, 0.0228, 0.2394]], "relaxed_in": "r²SCAN+U (U = 1.7 eV on Mn)", "starting_structure": "a calculated one from the Alexandria database", "slab": {"atoms": 60, "thickness_A": 16.5, "surface_cell": {"a": 5.41, "b": 7.71, "gamma": 90.3}}}, "ground_state": {"method": "r²SCAN+U", "program": "dft", "energy_above_hull_meV_per_atom": 5, "magnetic_order": "antiferromagnetic"}, "notes_on_the_results": {"notes": ["The remaining notes are on the crystal's structure and ground state.", "In rougher runs, whose k-points may differ, another magnetic order lies only 0.9 meV per Mn above the one that is given, and has a gap in r²SCAN+U that is about 0.3 eV wider."]}, "run_times": {"this_property": ["The learned potential PET-OMat, first guess at the structure, which DFT may not use (20 atoms): 7 s on 4 vCPUs (AMD EPYC).", "The learned potential PET-OMat, screening and relaxations of candidate slabs, 3 runs (at most 96 atoms): from 90 s (1 face) to 4.9 min (14 faces) on 16 vCPUs (Intel Xeon), summing to 8.0 min.", "r²SCAN+U single point, 13 runs (spin-polarised): from 13 s (20 atoms, 60 k-points) to 2.0 min (60 atoms, 16 k-points, cell with vacuum) on 16 vCPUs (Intel Xeon), summing to 13 min.", "r²SCAN+U relaxation in a fixed cell, 6 runs (9 k-points, spin-polarised, cell with vacuum): from 39 s (40 atoms, 5 steps) to 1.9 min (60 atoms, 7 steps) on 16 vCPUs (Intel Xeon), summing to 8.6 min.", "r²SCAN+U single point with band energies, 4 runs (spin-polarised): from 15 s (20 atoms, 36 k-points, bands at 1 k-point) to 4.9 min (60 atoms, 12 k-points, bands at 29 k-points, cell with vacuum) on 16 vCPUs (Intel Xeon), summing to 15 min.", "HSE06 single point with band energies (20 atoms, 36 k-points, bands at 5 k-points, spin-polarised): 97 s on 16 vCPUs (Intel Xeon).", "HSE06 single point, 3 runs (40 atoms, spin-polarised, cell with vacuum): from 2.4 min to 3.1 min (both of those: 6 k-points) on 16 vCPUs (Intel Xeon), summing to 8.2 min.", "Together these used 14 vCPU-hours.", "These runs were for 3 cuts of its faces together."]}}